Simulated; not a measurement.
{"formula": "Ra2VBr6", "space_group": "P2_1/c", "property": "relaxed structure and formation energy", "method": {"name": "r²SCAN+U+rVV10 (U = 1 eV on V)", "program": "dft", "known_error": "On oxides and halides with a U in our tests, it missed measured formation enthalpies by 0.03 eV per atom and volumes by 2% on average."}, "notes": ["DFT took every step of the relaxation. No distortion of lower symmetry was looked for, except any that an order of spins or orbitals brings, so the crystal may be unstable against one.", "The values with spin–orbit coupling rest on a further run, with no atom moved and the spins started along c. All the others leave it out.", "The hull is built from a list of measured and predicted phases of these elements, in the same method. Most of those were relaxed by a learned potential and then loosely by DFT, which in a few left the potential's cell as it was.", "The energies of the metals with a U, and of O₂, F₂ and Cl₂, each have a shift that is fitted to measured formation enthalpies.", "A label such as Br1 counts that element's sites, in the structure's order.", "The formation energy is relative to bcc Ra, V's fitted energy and solid Br₂.", "Our list of phases has no other structure of this formula, so none was compared.", "Nearly all the compounds of Ra from which the hull is built are copies of like elements' compounds, so a missing competing phase is likelier than usual.", "Radium has no stable isotope, so this crystal is radioactive.", "In our tests on five chlorides and bromides, the gap in r²SCAN with a U was up to 1.5 eV too narrow.", "r²SCAN+U+rVV10 can choose the wrong magnetic order, or give one to a crystal that really has none."], "caution": "Some of these results are doubtful; see the notes after them.", "values": {"formation_energy_eV_per_atom": -2.07, "energy_above_hull_meV_per_atom": 7, "band_gap_eV": 3.27, "gap_is_direct": true, "least_direct_gap_eV": 3.27, "density_g_per_cm3": 5.5, "volume_Å3_per_atom": 32.96, "magnetic_order": "antiferromagnetic", "kind_of_order_is_decided_in_this_method": false, "net_moment_μB_per_formula_unit": 0.0, "formation_energy_with_spin_orbit_eV_per_atom": -2.064, "band_gap_with_spin_orbit_eV": 3.27, "dimensions_of_bonding": 3, "is_polar": false, "nearest_neighbours_Å": {"V–Br": 2.64, "Ra–Br": 3.33}, "neighbours": {"Ra": "9 Br at 3.33 to 3.85 Å", "V": "6 Br (2 at 2.64, 2 at 2.66 and 2 at 2.68 Å) [VBr₆ octahedron, angles 86 to 94°]", "Br1": "1 V at 2.64 Å and 3 Ra (1 at 3.34, 1 at 3.39 and 1 at 3.85 Å)", "Br2": "1 V at 2.68 Å and 3 Ra (1 at 3.40, 1 at 3.44 and 1 at 3.46 Å)", "Br3": "1 V at 2.66 Å and 3 Ra (1 at 3.33, 1 at 3.42 and 1 at 3.47 Å)"}, "lowest_mixture_of_other_formulas": [{"formula": "RaBr2", "space_group": "Pnma", "share_of_atoms": 0.667, "formation_energy_eV_per_atom": -2.511, "structure_is_by_analogy": true}, {"formula": "VBr2", "space_group": "P-3m1", "share_of_atoms": 0.333, "formation_energy_eV_per_atom": -1.209, "structure_is_from": "the Materials Project"}], "energy_above_that_mixture_meV_per_atom": 7}, "structure": {"cell": {"a": 7.05, "b": 8.118, "c": 12.434, "beta": 123.53}, "sites": [["Ra", "4e", 0.2827, 0.0924, 0.7446], ["V", "2a", 0, 0, 0], ["Br", "4e", 0.1787, 0.008, 0.2507], ["Br", "4e", 0.2139, 0.712, 0.0378], ["Br", "4e", 0.3489, 0.1763, 0.0375]], "relaxed_in": "r²SCAN+U+rVV10 (U = 1 eV on V)", "before_relaxation": {"source": "a guess, made by putting other elements into another crystal's structure, with its cell estimated from like compounds, by learned potentials and a fit to DFT's volumes", "space_group": "P2_1/c", "cell": {"a": 7.17, "b": 8.333, "c": 12.473, "beta": 124.11}, "sites": [["Ra", "4e", 0.2784, 0.1041, 0.7447], ["V", "2a", 0, 0, 0], ["Br", "4e", 0.152, 0.0216, 0.25], ["Br", "4e", 0.2093, 0.7108, 0.0506], ["Br", "4e", 0.362, 0.164, 0.0496]]}}, "notes_on_the_results": {"notes": ["Through its 9 Br, Ra shares faces with 2 Ra and 2 V, edges with 2 Ra and 1 V, and corners with 8 Ra and 1 V. Through its 6 Br, V shares faces with 4 Ra, edges with 2 Ra, and corners with 2 Ra.", "The relaxed crystal is itself among the listed phases, one built by analogy with a form of Ba₂VBr₆.", "The magnetic order is undecided, since the lowest states are too close to rank with confidence. The spins lie 7.1 Å or more apart and hardly couple, so they would be paramagnetic at all but the lowest temperatures.", "The gap depends on the order: in r²SCAN+U+rVV10 and on the same k-points, another state, with a net moment of 3.0 μB per formula unit, has a gap that is 0.13 eV narrower.", "Occupations of the d shells' natural orbitals, out of 1 for each spin, with U = 1 eV on V: V, majority 0.99 × 3, 0.18, 0.16 and minority 0.14, 0.13, 0.03 × 3.", "The band gap is direct, at the zone-boundary point k = (0.5, 0.5, −0.5). The valence bands are as high at the zone-boundary point k = (0.5, 0.5, 0), to within 0.01 eV. Here k is in the reciprocal axes of the conventional cell."]}, "run_times": {"relaxation_and_ground_state": ["r²SCAN+U+rVV10 single point, 11 runs (spin-polarised): from 22 s (18 atoms, 12 k-points, light settings) to 1.7 min (18 atoms, 72 k-points) on 16 vCPUs (Intel Xeon), summing to 8.6 min.", "r²SCAN+U+rVV10 single point, 2 runs (18 atoms, 12 k-points, light settings): 80 s and 1.7 min (spin-polarised) on 4 vCPUs (Intel Xeon).", "r²SCAN+U+rVV10 relaxation (18 atoms, 24 k-points, spin-polarised, 8 steps): 4.9 min on 16 vCPUs (Intel Xeon).", "r²SCAN+U+rVV10 single point with band energies, 3 runs (18 atoms, spin-polarised): from 60 s (12 k-points, bands at 13 k-points) to 2.5 min (72 k-points, bands at 80 k-points) on 16 vCPUs (Intel Xeon), summing to 5.2 min.", "r²SCAN+U+rVV10+SOC single point with band energies (18 atoms, 12 k-points, bands at 13 k-points): 4.6 min on 16 vCPUs (Intel Xeon).", "Together these used 6.4 vCPU-hours."]}}